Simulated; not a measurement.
{"material": "amorphous Ta₃₉Ti₃₃Zr₂₈ oxide", "nominal_atomic_percent": {"O": 68.7, "Ta": 12.21, "Ti": 10.33, "Zr": 8.76}, "how_its_cells_were_made": "The learned potential PET-MAD-S 1.6 cooled 6 melts of about 98 atoms (starting temperature 4100 to 4400 K) at 90 to 98 K/ps, with its pressure corrected to DFT's, to 45% of their starting temperature, and then to 300 K in a few ps. VASP, in r²SCAN+rVV10 without spin, then relaxed each glass's atoms and volume at 0 K. Springs kept the hot anions from pairing. So fast a quench leaves more disorder than a real glass has, and the composition may really crystallise or unmix.", "cells": 6, "density": {"method": "The volume that VASP's r²SCAN+rVV10 gave after the learned potential's quench.", "known_error": "It was 4% from the measured density (root mean square) in 45 oxide glasses and dense films.", "g_per_cm3": 6.16}, "thermal_conductivity": {"method": "Calculated by the harmonic theory of Allen and Feldman, in r²SCAN+rVV10 without spin, by our plane-wave PAW DFT code. That relaxed each cell's atoms again at its volume, to 0.003 eV/Å, and found its force constants by perturbation theory, at 500 eV and Γ. They were interpolated to 4×4×4 wavevectors, with the long-ranged forces of the Born charges. A mode's diffusivity sums its couplings to the others by the heat flux, and we gave that sum's delta function a Gaussian's standard deviation of 1.2 meV, which is four spacings of the lower half of the modes. The modes have Bose–Einstein statistics, and the structure is frozen at every temperature. Anharmonicity, the long free paths of sound waves, any electrons' heat and a film's interfaces are left out.", "known_error": "It usually reads low, and it failed its check on films. For about 55 bulk oxide glasses at room temperature, it gave a median 0.8 of the measured value, and 0.65 to 1.1 for eight in ten. About a quarter of those were measured as diffusivities, which we multiplied by our own heat capacities. For 19 oxide and nitride films the median was 0.8 too, but that range was 0.5 to 1.6, and it predicted the changes between one laboratory's films no better than assuming none. In–Zn and In–Ga–Zn oxides read 0.45 to 0.75, and no oxide of Hf or Zr could be checked. Other temperatures are nearly unchecked, and the cold values can be much lower still, as Si₃N₄'s was at 100 K.", "numerical_tests": "In tests on three to fourteen oxide cells each, other k-points, a higher cutoff or HSE06 moved the value at 300 K by under 2%. Twice the atoms moved Al₂O₃'s by 2%, and SiO₂'s by −1 ± 8%. VASP's force constants, with our own sum, agreed within 3% in two cells.", "at_300_k_w_per_m_k": 0.88, "its_standard_error_over_the_cells": 0.02, "by_cell_at_300_k_w_per_m_k": {"1": 0.884, "2": 0.94, "3": 0.835, "4": 0.872, "5": 0.821, "6": 0.93}, "thermal_diffusivity_at_300_k_mm2_per_s": 0.357, "by_temperature_w_per_m_k": {"100 K": 0.414, "150 K": 0.587, "200 K": 0.716, "250 K": 0.811, "300 K": 0.88, "400 K": 0.97, "500 K": 1.02, "600 K": 1.05}}, "minimum_thermal_conductivity": {"method": "Cahill and Pohl's formula, for comparison, with the speeds of sound from Voigt's averages of VASP's r²SCAN+rVV10 elastic constants. For those a learned potential proposed how the ions follow a strain.", "known_error": "For about 75 oxides and nitrides, the value at 300 K was a median 1.0 times the measured one, and 0.7 to 1.6 for eight in ten. Such cells' Young's moduli average about a fifth under the measured ones, so the speeds are probably a tenth low.", "longitudinal_and_transverse_speeds_km_per_s": [5.04, 2.66], "at_300_k_w_per_m_k": 0.96, "at_high_temperature_w_per_m_k": 1.1}, "thermodynamics": {"method": "Our harmonic sums over the same r²SCAN+rVV10 modes of our DFT code, at constant volume.", "known_error": "They weren't checked against measurements. They leave out anharmonicity, expansion, the glass transition and the configurational entropy.", "heat_capacity_j_per_g_k": {"100 K": 0.158, "150 K": 0.243, "200 K": 0.311, "250 K": 0.362, "300 K": 0.4, "400 K": 0.449, "500 K": 0.478, "600 K": 0.495}, "vibrational_entropy_at_300_k_j_per_k_and_mole_of_atoms": 18.8, "zero_point_energy_mev_per_atom": 72.2}, "vibrations": {"method": "Our sums over the same harmonic r²SCAN+rVV10 modes and Allen–Feldman diffusivities of our DFT code, with the cells pooled. A participation ratio is 1 where all atoms share a mode's energy equally.", "known_error": "They weren't checked against measurements. In four cells of various glasses, VASP's wavenumbers agreed within about 5 cm⁻¹ (root mean square). So small a cell describes the lowest band poorly, and overstates a localised mode's participation ratio.", "columns": ["per cent of the modes", "their mean diffusivity in mm²/s", "per cent of the conductivity at 300 K", "their mean participation ratio at Γ", "per cent of the infrared intensity at Γ, by the Born charges of every cell"], "by_wavenumber_per_cm": {"0 to 100": [8.0, 0.579, 17.5, 0.22, 0.8], "100 to 200": [16.6, 0.41, 24.7, 0.36, 4.4], "200 to 300": [17.2, 0.341, 19.8, 0.43, 13.8], "300 to 400": [14.9, 0.31, 14.1, 0.41, 20.1], "400 to 500": [13.4, 0.269, 9.4, 0.35, 18.3], "500 to 600": [10.6, 0.263, 6.2, 0.29, 17.1], "600 to 700": [8.2, 0.281, 4.2, 0.25, 15.7], "700 to 800": [4.5, 0.359, 2.3, 0.24, 4.1], "800 to 900": [4.5, 0.319, 1.6, 0.19, 4.1], "900 to 1000": [1.9, 0.161, 0.3, 0.09, 1.4], "1000 to 1100": [0.1, 0.031, 0.0, 0.05, 0.1]}}, "dielectric_response": {"method": "Perturbation theory in r²SCAN+rVV10 by our DFT code, on a shifted 2×2×2 mesh, with the ions' part from the harmonic modes at Γ. One soft mode can dominate that part in a cell, so these are medians over every cell.", "known_error": "These weren't themselves checked against measurements. In 356 oxide cells both constants were a median 2% above those of a method in VASP, whose static constant erred by about 25% against measured oxides. That one was 1.6 to 1.8 times too high for five of nine films with much La or Zr, and only 0.4 to 0.6 of the four highest measured constants, those of Nb₂O₅, SrTa₂O₆, LaLuO₃ and a bismuth borate.", "electronic_dielectric_constant": 4.87, "static_dielectric_constant": 23.6, "mean_born_charges_e": {"O": -2.56, "Ta": 6.25, "Ti": 4.99, "Zr": 5.58}}, "run_times": ["r²SCAN+rVV10 relaxation, perturbation theory with a field and Allen–Feldman sums in our DFT code, 6 runs (96 to 99 atoms): 416 to 672 s each on 16 vCPUs (AMD EPYC)."]}